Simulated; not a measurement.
{"formula": "PdAu2Bi4", "space_group": "C2/m", "property": "plasma frequency and Fermi velocity", "method": {"name": "r²SCAN+rVV10", "program": "The DFT code and BoltzTraP2 26.3.1", "known_error": "In our tests on 28 metals, its plasma frequencies missed the measured ones by 13% in the median and were mostly too high, most of all in the magnets Fe and FeSn, at 1.7 and 2.6 times the measured."}, "notes": ["BoltzTraP2 interpolated the bands from 6860 irreducible k-points. The sums over the Fermi surface are at 300 K, without spin–orbit coupling. The plasma frequency is Drude's, unscreened. All electrons are taken to have one mean free path λ, which isn't calculated. Correlations that make electrons heavier are left out."], "structure": {"cell": {"a": 13.263, "b": 4.356, "c": 7.462, "beta": 123.54}, "sites": [["Pd", "2a", 0, 0, 0], ["Au", "4i", 0.2579, 0, 0.2708], ["Bi", "4i", 0.1098, 0, 0.4562], ["Bi", "4i", 0.3766, 0, 0.0404]], "relaxed_in": "r²SCAN+rVV10", "starting_structure": "a calculated one from the Alexandria database"}, "values": {"plasma_frequency_eV": 6.2, "rms_fermi_velocity_1e5_m_per_s": 8.82, "resistivity_times_mean_free_path_1e-16_ohm_m2": 12.2, "lowest_plasma_frequency_eV": 4.86, "highest_plasma_frequency_eV": 7.03, "resistivity_times_mean_free_path_along_best_axis_1e-16_ohm_m2": 9.82, "resistivity_times_mean_free_path_along_worst_axis_1e-16_ohm_m2": 18.1}, "ground_state": {"method": "r²SCAN+rVV10", "program": "dft", "energy_above_hull_meV_per_atom": 14, "magnetic_order": "none"}, "notes_on_the_results": {"notes": ["The plasma frequency is 7.03 eV at 7° from [10−1], 6.49 along b and 4.86 at 26° from the normal to the ab plane, with a root mean square of 6.20. On their own k-mesh, these sums have 0.48 states per eV and atom at the Fermi level.", "The resistivity times λ is 9.82 × 10⁻¹⁶ Ω m² at 6° from [10−1], 11.2 along b and 18.1 at 26° from the normal to the ab plane, with a harmonic mean of 12.2."]}, "run_times": {"this_property": ["r²SCAN+rVV10 single point with band energies, 14 runs (7 atoms, 270 k-points): from 11 s (bands at 137 k-points) to 31 s (bands at 1,372 k-points) on 16 vCPUs (AMD EPYC), summing to 5.2 min.", "BoltzTraP2, band interpolation and Boltzmann transport, 4 runs (7 atoms, 7 bands): from 10 s (328 irreducible k-points) to 32 s (2,341 irreducible k-points) on 4 vCPUs (AMD EPYC), summing to 68 s.", "BoltzTraP2, band interpolation and Boltzmann transport (7 atoms, 7 bands, 6,860 irreducible k-points): 2.5 min on 32 vCPUs (AMD EPYC).", "Together these used 2.8 vCPU-hours."]}}